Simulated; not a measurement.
{"material": "amorphous SiO₂/largely crystalline HfO₂ with an oxide layer of 75% Zr and 25% Pm", "family": "dipole layers between amorphous silica and largely crystalline hafnia", "design": {"dopant": "Zr", "codopant": "Pm", "share": 25}, "added_cations_1e14_per_cm2": {"Pm": 1.81, "Zr": 5.44}, "method": "Learned potentials made this structure. NEP89 quenched the two films, and PET-MAD relaxed them, and then, with every mass set to 25 u, melted the middle of the stack at 5000 K, held it at 3200 K for 4.5 ps, cooled it to 1400 K in 9 ps and then to 100 K, and relaxed it. r²SCAN in our DFT code at 500 eV (PAW, Γ point, dipole correction) then relaxed it for up to 12 steps, towards 0.12 eV/Å. Atoms tagged 0 stayed where the potentials put them, and those tagged 2 moved as one body. The undoped stacks' and crystalline oxides' values were calculated beforehand in our DFT code, with the same PAW files. A threshold shift is the vacuum step of a blank, which is the same stack with a layer of HfO₂, less this stack's. The learned potential is poor for open 4f shells, so it melted La in place of Pm, and only the DFT relaxation tells the two apart. There Pm is trivalent, with its 4f electrons held in the core, so their levels are left out of the gap.", "check_against_measurements": "This method missed its check: for six elements, differences between mean shifts were 0.32 V off, where 0.25 was allowed and predicting no change gives 0.44. That supports a large change's direction, and not its size. The other quantities are unchecked. No measured shift was compared for Pm. No measured shift was compared for Zr.", "limits": "There is no silicon channel, gate metal or fixed charge, and the layer was put at the interface by hand. The potentials have no explicit long-range electrostatics. PET-MAD's energies favour large dipoles more than r²SCAN's do, so it probably exaggerates differences between layers. The slab's free faces can set its gap. The melt's height is fixed by an assumed volume for each oxide, which the added thickness mostly repeats.", "note": "This is one small glass. Its step scatters from glass to glass by 0.6 to 1.2 V, depending on the layer, so only the mean of many is a prediction. A state's shares are as our DFT code divides it among the atoms, and another division would give other shares.", "caution": "Some of these results are doubtful; see the notes after them.", "zero_of_the_shifts": "The blank only adds HfO₂ to HfO₂, which should shift nothing, yet its vacuum step lies 0.26 ± 0.05 V from that of the stack with no layer, for an unknown cause. So the zero of these shifts is unsure by about that much, and those from the blank were mostly more negative than the measured ones. This layer's mean shift is negative from the blank and positive from the stack with no layer, so the calculation doesn't show which way it moves a threshold.", "threshold_shift_of_all_cells_V": {"mean": -0.224, "standard_error": 0.069, "cells": 126, "mean_from_the_stack_with_no_layer": 0.037}, "r2SCAN": {"vacuum_step_hafnia_less_silica_eV": -1.723, "slab_gap_eV": 3.877, "highest_filled_state_shares": {"O": 0.95, "Si": 0.03, "Hf": 0.0, "Zr": 0.01, "Pm": 0.01}, "lowest_empty_state_shares": {"O": 0.39, "Si": 0.0, "Hf": 0.6, "Zr": 0.0, "Pm": 0.0}, "threshold_shift_V": 0.174, "largest_force_left_eV_per_angstrom": 1.122, "dopants": {"Pm": {"effective_coordination_number": 4.74, "oxygen_bond_angstrom": 2.346, "share_of_its_oxygens_on_Si": 0.6, "share_of_its_oxygens_on_Hf": 0.2}, "Zr": {"effective_coordination_number": 5.02, "oxygen_bond_angstrom": 2.061, "share_of_its_oxygens_on_Si": 0.2, "share_of_its_oxygens_on_Hf": 0.64}}, "Si_O_Si_bridges": 44, "oxygens_on_one_Si": 9, "O_O_bonds": 0}, "structure_from_the_learned_potentials": {"cell_angstrom": [10.5, 10.5, 29.0], "elements": "O O Si O O O O O O O Si O O O Si Si O O Si Si O O Si Si O O Si O Si Si O Si Si Si Si Si O Si Si O Si O Si O O O O O Si O O O O O O Si O O O O O O O Si O O Si O O O O O Hf O O Hf O O O O O Hf Hf Hf O Hf O O O O Hf O O O Hf O O Hf Hf O O O O O O O Hf O O O Hf Hf Hf O O O O O O O O Hf O O O Hf Hf Hf O Hf O Hf O O Hf O O O O Hf Hf Hf O O O O O O O O Zr O O Zr O Zr O O O Zr Zr O Pm O O Pm Zr", "tags": "01011101001011010000100101111100011100000000010100001111011111011111100021121221221111222221221111221121121221112112212122112112122221121122122111111111111111111111111", "positions_angstrom": [[8.918, 8.432, 8.284], [3.531, 0.179, 12.282], [9.775, 1.052, 7.05], [7.855, 9.978, 10.093], [10.092, 8.365, 10.669], [5.628, 0.761, 10.94], [4.837, 8.443, 7.882], [9.448, 8.724, 14.802], [6.283, 1.078, 8.498], [0.777, 1.049, 6.463], [5.815, 7.973, 12.783], [5.702, 6.305, 5.453], [0.35, 0.54, 11.198], [5.188, 6.523, 9.875], [7.134, 6.383, 6.326], [10.364, 0.595, 12.767], [3.78, 4.45, 5.198], [2.109, 9.531, 5.338], [1.842, 8.138, 6.179], [5.511, 2.351, 7.852], [7.089, 9.844, 15.199], [2.535, 3.349, 7.152], [4.111, 5.93, 5.849], [8.552, 3.602, 10.444], [6.579, 3.515, 7.629], [8.85, 10.488, 13.015], [0.335, 1.565, 9.907], [3.67, 4.842, 11.766], [8.196, 9.464, 14.089], [8.684, 8.547, 9.875], [4.159, 5.885, 7.473], [8.142, 3.76, 7.351], [2.794, 3.078, 8.721], [10.379, 3.69, 12.783], [2.2, 4.967, 11.086], [0.6, 7.501, 11.696], [8.94, 2.442, 6.751], [2.239, 0.499, 6.036], [9.228, 8.556, 6.693], [8.087, 7.658, 5.924], [5.133, 6.892, 8.316], [8.111, 5.044, 6.326], [3.501, 2.99, 5.887], [4.367, 2.756, 8.921], [4.866, 2.257, 6.378], [10.102, 2.894, 10.408], [2.849, 6.98, 5.53], [6.997, 4.655, 10.687], [3.508, 9.333, 8.211], [3.264, 0.193, 7.317], [6.653, 6.576, 7.868], [2.259, 8.384, 7.748], [7.719, 7.318, 10.382], [1.735, 8.401, 12.426], [1.27, 4.086, 12.1], [4.443, 10.144, 11.109], [0.204, 7.961, 6.236], [2.365, 4.364, 9.584], [7.638, 2.2, 10.563], [6.081, 6.425, 12.274], [5.261, 8.794, 11.531], [0.055, 7.514, 17.122], [8.663, 4.085, 8.862], [6.959, 0.836, 9.986], [3.628, 9.793, 9.748], [1.488, 6.4, 10.854], [6.579, 6.225, 10.687], [1.836, 1.875, 9.326], [8.997, 4.225, 12.015], [9.102, 10.183, 6.441], [2.8, 1.732, 5.105], [9.939, 0.973, 8.67], [10.251, 8.078, 23.468], [5.05, 0.064, 20.218], [5.093, 6.299, 16.273], [6.75, 2.83, 23.471], [7.14, 2.542, 18.721], [1.503, 4.124, 23.842], [3.25, 1.355, 22.081], [4.936, 8.027, 20.029], [10.249, 9.33, 21.885], [3.25, 2.829, 23.469], [5.063, 1.417, 18.599], [10.128, 9.135, 19.755], [0.87, 10.495, 13.904], [8.547, 6.475, 17.759], [8.501, 1.685, 23.895], [3.25, 6.606, 22.083], [6.752, 6.605, 22.082], [8.499, 9.374, 23.843], [8.501, 5.493, 22.37], [10.353, 10.26, 17.981], [10.251, 6.608, 22.079], [1.499, 1.683, 23.893], [1.483, 1.389, 18.615], [8.494, 4.674, 20.308], [1.57, 2.772, 20.078], [10.413, 4.131, 19.732], [3.251, 8.079, 23.47], [5.0, 1.683, 23.894], [1.294, 8.008, 19.754], [1.308, 1.86, 16.504], [10.25, 1.356, 22.082], [9.994, 2.377, 18.742], [10.322, 4.26, 14.347], [5.001, 6.933, 23.895], [6.037, 8.204, 15.874], [6.75, 9.329, 21.886], [10.25, 4.08, 21.888], [10.045, 6.026, 19.022], [6.628, 9.218, 19.649], [8.464, 1.172, 18.13], [6.752, 8.078, 23.47], [8.39, 8.12, 19.19], [1.641, 5.318, 20.207], [4.996, 4.124, 23.843], [8.497, 4.125, 23.845], [3.12, 7.741, 18.168], [6.751, 1.356, 22.083], [8.876, 4.89, 16.552], [8.503, 6.933, 23.895], [5.0, 0.243, 22.37], [1.394, 0.005, 20.191], [3.967, 3.654, 14.757], [3.25, 4.079, 21.885], [3.234, 3.92, 19.736], [6.66, 4.112, 19.808], [1.499, 0.243, 22.367], [4.964, 2.81, 20.003], [5.0, 5.493, 22.37], [5.0, 9.373, 23.843], [8.499, 0.244, 22.37], [6.75, 4.078, 21.887], [3.255, 0.102, 18.323], [3.145, 9.12, 19.699], [1.498, 9.374, 23.841], [0.845, 4.407, 17.694], [8.524, 0.03, 20.149], [3.25, 9.328, 21.886], [10.25, 2.829, 23.471], [1.481, 6.409, 18.338], [1.5, 5.494, 22.37], [1.499, 6.933, 23.895], [5.237, 2.524, 16.766], [4.947, 5.314, 20.217], [6.675, 0.129, 18.165], [3.317, 5.23, 18.177], [10.233, 2.14, 13.141], [8.907, 1.872, 16.354], [6.592, 4.376, 14.226], [3.308, 2.109, 15.936], [3.202, 2.499, 18.163], [10.143, 6.759, 12.748], [5.508, 4.368, 15.82], [4.855, 8.211, 14.067], [4.83, 6.608, 18.488], [7.372, 8.297, 13.228], [3.624, 0.502, 15.029], [6.748, 5.54, 18.314], [10.225, 3.385, 16.279], [0.362, 9.213, 16.095], [7.69, 7.192, 15.997], [5.301, 3.636, 12.381], [5.957, 8.286, 17.822], [2.091, 8.701, 15.539], [8.629, 5.99, 14.103], [2.694, 9.536, 13.771]]}, "structure_after_r2SCAN": {"cell_angstrom": [10.5, 10.5, 29.0], "elements": "O O Si O O O O O O O Si O O O Si Si O O Si Si O O Si Si O O Si O Si Si O Si Si Si Si Si O Si Si O Si O Si O O O O O Si O O O O O O Si O O O O O O O Si O O Si O O O O O Hf O O Hf O O O O O Hf Hf Hf O Hf O O O O Hf O O O Hf O O Hf Hf O O O O O O O Hf O O O Hf Hf Hf O O O O O O O O Hf O O O Hf Hf Hf O Hf O Hf O O Hf O O O O Hf Hf Hf O O O O O O O O Zr O O Zr O Zr O O O Zr Zr O Pm O O Pm Zr", "tags": "01011101001011010000100101111100011100000000010100001111011111011111100021121221221111222221221111221121121221112112212122112112122221121122122111111111111111111111111", "positions_angstrom": [[8.918, 8.432, 8.284], [3.44, 0.292, 12.208], [9.775, 1.052, 7.05], [7.828, 9.981, 10.086], [10.075, 8.461, 10.647], [5.613, 0.73, 10.936], [4.837, 8.443, 7.882], [9.333, 8.636, 14.418], [6.283, 1.078, 8.498], [0.777, 1.049, 6.463], [5.752, 8.083, 12.662], [5.702, 6.305, 5.453], [0.364, 0.594, 11.191], [5.186, 6.543, 9.87], [7.134, 6.383, 6.326], [10.356, 0.726, 12.731], [3.78, 4.45, 5.198], [2.109, 9.531, 5.338], [1.842, 8.138, 6.179], [5.511, 2.351, 7.852], [7.14, 9.93, 15.068], [2.535, 3.349, 7.152], [4.111, 5.93, 5.849], [8.512, 3.596, 10.423], [6.579, 3.515, 7.629], [8.805, 10.737, 12.952], [0.332, 1.593, 9.89], [3.656, 5.064, 11.708], [8.141, 9.573, 13.853], [8.668, 8.571, 9.862], [4.159, 5.885, 7.473], [8.142, 3.76, 7.351], [2.794, 3.078, 8.721], [10.362, 3.826, 12.68], [2.212, 5.094, 11.007], [0.582, 7.537, 11.596], [8.94, 2.442, 6.751], [2.239, 0.499, 6.036], [9.228, 8.556, 6.693], [8.087, 7.658, 5.924], [5.133, 6.892, 8.316], [8.111, 5.044, 6.326], [3.501, 2.99, 5.887], [4.367, 2.756, 8.921], [4.866, 2.257, 6.378], [10.086, 2.908, 10.427], [2.849, 6.98, 5.53], [6.933, 4.664, 10.678], [3.508, 9.333, 8.211], [3.264, 0.193, 7.317], [6.653, 6.576, 7.868], [2.259, 8.384, 7.748], [7.734, 7.309, 10.344], [1.713, 8.428, 12.361], [1.261, 4.246, 12.038], [4.352, 10.203, 11.058], [0.204, 7.961, 6.236], [2.374, 4.382, 9.556], [7.619, 2.198, 10.546], [6.101, 6.512, 12.257], [5.029, 8.768, 11.419], [-0.176, 7.507, 16.71], [8.663, 4.085, 8.862], [6.936, 0.837, 9.987], [3.536, 9.872, 9.71], [1.482, 6.504, 10.691], [6.578, 6.244, 10.661], [1.833, 1.892, 9.325], [8.934, 4.259, 11.952], [9.102, 10.183, 6.441], [2.8, 1.732, 5.105], [9.939, 0.973, 8.67], [9.85, 8.11, 23.022], [4.739, 0.071, 19.797], [4.819, 6.571, 15.97], [6.35, 2.862, 23.024], [6.712, 2.225, 18.479], [1.103, 4.155, 23.396], [2.85, 1.387, 21.635], [4.562, 8.067, 19.59], [9.848, 9.361, 21.438], [2.85, 2.861, 23.022], [4.656, 1.341, 18.16], [9.798, 9.145, 19.354], [0.768, 10.488, 13.858], [7.976, 6.409, 17.556], [8.1, 1.716, 23.449], [2.85, 6.638, 21.637], [6.351, 6.637, 21.636], [8.098, 9.405, 23.396], [8.1, 5.524, 21.924], [9.97, 10.272, 17.531], [9.851, 6.639, 21.633], [1.099, 1.714, 23.447], [1.076, 1.393, 18.16], [8.019, 4.754, 19.733], [1.129, 2.772, 19.608], [9.995, 4.154, 19.258], [2.85, 8.111, 23.024], [4.599, 1.715, 23.448], [0.936, 8.018, 19.345], [0.96, 1.97, 16.112], [9.849, 1.388, 21.636], [9.533, 2.386, 18.224], [10.159, 4.453, 14.207], [4.6, 6.965, 23.448], [5.965, 8.436, 15.824], [6.349, 9.36, 21.44], [9.849, 4.112, 21.442], [9.682, 6.066, 18.61], [6.333, 9.168, 19.312], [8.054, 1.048, 17.591], [6.351, 8.11, 23.023], [8.15, 8.027, 19.114], [1.254, 5.32, 19.781], [4.596, 4.155, 23.397], [8.096, 4.157, 23.398], [2.79, 7.707, 17.803], [6.35, 1.388, 21.637], [8.527, 4.923, 16.335], [8.102, 6.964, 23.449], [4.6, 0.274, 21.924], [0.999, 0.033, 19.775], [3.95, 3.852, 14.442], [2.85, 4.111, 21.438], [2.812, 3.904, 19.293], [6.218, 3.932, 19.365], [1.098, 0.275, 21.921], [4.504, 2.752, 19.586], [4.6, 5.525, 21.924], [4.599, 9.405, 23.397], [8.098, 0.276, 21.923], [6.349, 4.11, 21.44], [2.848, 0.059, 17.944], [2.752, 9.106, 19.3], [1.098, 9.405, 23.394], [0.507, 4.405, 17.361], [8.102, 0.032, 19.672], [2.85, 9.359, 21.439], [9.85, 2.861, 23.024], [1.098, 6.403, 17.898], [1.099, 5.525, 21.924], [1.098, 6.964, 23.449], [4.926, 2.703, 16.523], [4.594, 5.289, 19.791], [6.19, -0.151, 17.555], [2.98, 5.174, 17.712], [10.381, 2.277, 13.153], [8.441, 1.92, 15.904], [6.56, 4.58, 14.144], [3.019, 2.407, 15.583], [2.821, 2.451, 17.749], [10.136, 6.714, 12.573], [5.411, 4.604, 15.704], [4.875, 8.411, 13.991], [4.442, 6.58, 18.118], [7.292, 8.561, 12.892], [3.4, 0.698, 14.919], [6.172, 5.077, 17.646], [9.827, 3.383, 15.977], [0.219, 9.199, 15.742], [7.478, 7.258, 15.685], [5.241, 3.857, 12.413], [6.211, 7.751, 17.775], [2.005, 8.698, 15.365], [8.532, 6.124, 13.913], [2.658, 9.58, 13.673]]}, "notes_on_the_results": {"known_limit": "Where our DFT code holds a lanthanide's 4f shell in the core, it uses pslibrary's PAW files with an added f projector. That projector was set by agreement with VASP, so a repeat in VASP isn't wholly independent. "}, "run_times": ["melt and quench of 2 cells with the learned potential PET-MAD, 64 runs (167 atoms): 2,367 to 5,759 s each on 4 vCPUs (AMD EPYC, Intel Xeon).", "r²SCAN relaxation in our DFT code, 127 runs (167 atoms): 127 to 958 s each on 16 vCPUs (AMD EPYC, Intel Xeon).", "HSE06 single point in our DFT code, 4 runs (167 atoms): 510 to 1,216 s each on 16 vCPUs (AMD EPYC, Intel Xeon)."]}